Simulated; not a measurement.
{"formula": "InAlSb2", "space_group": "I-42d", "property": "point defect", "of": {"defect": "Ce on In's site"}, "method": {"name": "HSE06 supercell at one k-point, with the atoms held where r²SCAN+rVV10 left them after a search in PBEsol, and corrected for its size", "program": "VASP 6.6.1, with our DFT code for the band gap and the permittivities, and pydefect 0.10.1 for the correction", "known_error": "Levels of a 4f shell weren't checked against measurement, but in r²SCAN Eu's lay 1.1 and 2.9 eV nearer the valence band, in two crystals, than an empirical model of spectra puts them."}, "notes": ["Charges from +2 to −3 were calculated, in a supercell of 48 atoms whose images lie 11.8 Å apart. There, at one mean-value k-point, away from Γ, VASP relaxed 23 defect structures with PBEsol, and then, with r²SCAN+rVV10, the best at each charge that the defect held. A relaxation stops, often at its first step in the second functional, once it is predicted to gain under 4 meV more in the first or 8 meV in the second, and that gain is counted. One that runs out of steps may have up to 50 meV left. The size correction (after Kumagai and Oba) uses a static permittivity of 13.6 to 13.8 by axis.", "Where Ce has a partly filled d or f shell, its levels are less sure, since its structures and spins are r²SCAN's, and a hybrid too can misplace such a shell. Spin–orbit coupling is left out, though it is strong in the f shell of Ce.", "The remaining notes are on the crystal's structure and ground state.", "Without spin–orbit coupling, a narrow gap in r²SCAN+rVV10 of a compound of Sb, Te, Hg or Tl can be too wide as well as too narrow.", "With spin–orbit coupling a gap in r²SCAN+rVV10 is usually too narrow, so it needn't be nearer the real one than the gap without."], "caution": "Some of these results are doubtful; see the notes after them.", "values": {"host_band_gap_eV": 1.33, "transition_levels": []}, "structure": {"cell": {"a": 6.335, "c": 12.634}, "sites": [["In", "4a", 0, 0, 0], ["Al", "4b", 0, 0, 0.5], ["Sb", "8d", 0.271, 0.25, 0.125]], "relaxed_in": "r²SCAN+rVV10", "starting_structure": "a calculated one from the Alexandria database"}, "ground_state": {"method": "r²SCAN+rVV10", "program": "our DFT code", "energy_above_hull_meV_per_atom": 0, "magnetic_order": "none"}, "notes_on_the_results": {"notes": ["VASP then ran HSE06 on three of the defect's structures and on the perfect cell, with the atoms held. Those are the states that were stable in r²SCAN or might become so, and the hybrid hasn't tested any other charge. The valence-band top is the perfect cell's highest level, moved by r²SCAN's step from its k-point to the true top, and the gap of 1.3 eV is HSE06's by our DFT code. These values leave out spin–orbit coupling, which narrows the ground state's gap by 0.20 eV.", "The defect is neutral at every Fermi level, with no level found in the gap. No positive state was found to be stable in the gap. No negative state was found to be stable in the gap (though the crossing (0/−2) lies only 0.32 eV inside the conduction band).", "Counting from the valence-band top, the study from r²SCAN+rVV10's energies, in the same gap, has (+1/0) at 0.00 eV.", "At a charge of 0, with one unpaired electron and 98% of the atoms' spin on one Ce, it has 6 Sb at 3.04 to 3.44 Å, 2 Al at 3.21 Å and 1 In at 3.24 Å, where In had 4 Sb at 2.82 Å (of which 1 Sb is now 4.53 Å away), and lies 2.2 Å off the site.", "At a charge of 0 it has moved so far that it is really an interstitial beside a vacancy. Only the nearest neighbours are listed, so longer bonds may be left out."]}, "run_times": {"this_property": ["Our DFT code, r²SCAN single point, 2 runs (8 atoms): 6 s (36 k-points) and 11 s (147 k-points) on 4 vCPUs (AMD EPYC).", "Our DFT code, r²SCAN single point with band energies, 3 runs (8 atoms): from 6 s (36 k-points, bands at 7 k-points) to 11 s (36 k-points, bands at 39 k-points) on 4 vCPUs (AMD EPYC), summing to 26 s.", "Our DFT code, HSE06 single point with band energies (8 atoms, 75 k-points, bands at 2 k-points): 57 s on 16 vCPUs (AMD EPYC).", "Our DFT code, r²SCAN DFPT Γ-point phonons, permittivity and Born charges with their ground state (8 atoms, 5×5×5 k-mesh, further k-points of its own for the field's response): 41 s on 16 vCPUs (AMD EPYC).", "pydefect, finite-size charge corrections, 26 runs: 2 to 4 s each on 4 vCPUs, summing to 58 s.", "Its runs, timed or not, include those on the perfect crystal, and the semilocal search for the defect's structures."]}}